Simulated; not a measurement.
{"material": "amorphous SiO₂/largely crystalline HfO₂ with an oxide layer of 50% Al and 50% Be, at 3.6×10¹⁴ cations/cm²", "family": "thinner and thicker dipole layers between amorphous silica and largely crystalline hafnia", "design": {"dopant": "Be", "codopant": "Al", "share": 50, "cations": 4}, "added_cations_1e14_per_cm2": {"Al": 1.81, "Be": 1.81}, "method": "Learned potentials made this structure. NEP89 quenched the two films, and PET-MAD relaxed them, and then, with every mass set to 25 u, melted the middle of the stack at 5000 K, held it at 3200 K for 4.5 ps, cooled it to 1400 K in 9 ps and then to 100 K, and relaxed it. r²SCAN at 500 eV (PAW, Γ point, dipole correction) then relaxed it for up to 12 steps, towards 0.12 eV/Å. Atoms tagged 0 stayed where the potentials put them, and those tagged 2 moved as one body. The undoped stacks' and crystalline oxides' values were calculated beforehand in the DFT code, with the same PAW files. A threshold shift is the vacuum step of a blank, which is the same stack with a layer of HfO₂, less this stack's. The blank's layer has as many cations as this one. What HSE06 adds to the blank is taken from a blank with eight. No cell was tested for whether bonds still join the silica to the hafnia.", "check_against_measurements": "At this dose the method failed its check. With La, Al and Y, mean shifts from the blank were 0.165 V off, where predicting no shift gives 0.166, though the three came out in the measured order. From the stack with no layer, which wasn't the check's zero, they were 0.05 V off. The measured values were interpolated or scaled from other doses, and the other elements and quantities are unchecked at this one. Measured with Al alone, in other stacks: +40 mV for each 10¹⁴/cm² (Suarez-Segovia et al., IEEE Electron Device Letters), and +0.12 V for 0.56 nm of its oxide (Zheng et al., IEEE Transactions on Electron Devices, 2022). No measured shift was compared for Be.", "limits": "There is no silicon channel, gate metal or fixed charge, and the layer was put at the interface by hand. The potentials have no explicit long-range electrostatics. PET-MAD's energies favour large dipoles more than r²SCAN's do, so it probably exaggerates differences between layers. The slab's free faces can set its gap. The melt's height is fixed by an assumed volume for each oxide, which the added thickness mostly repeats.", "note": "This is one small glass. Its step scatters from glass to glass by 0.6 to 1.2 V, depending on the layer, so only the mean of many is a prediction. A state's shares are as the DFT code divides it among the atoms, and another division would give other shares.", "zero_of_the_shifts": "The blank only adds HfO₂ to HfO₂, which should shift nothing, yet its vacuum step lies 0.21 ± 0.05 V from that of the stack with no layer, for an unknown cause. So the zero of these shifts is unsure by about that much, and those from the blank were mostly more negative than the measured ones.", "threshold_shift_of_all_cells_V": {"mean": 0.135, "standard_error": 0.071, "cells": 126, "mean_from_the_stack_with_no_layer": 0.341}, "r2SCAN": {"vacuum_step_hafnia_less_silica_eV": -0.749, "slab_gap_eV": 4.165, "highest_filled_state_shares": {"O": 0.95, "Si": 0.0, "Hf": 0.05, "Al": 0.0, "Be": 0.0}, "lowest_empty_state_shares": {"O": 0.35, "Si": 0.01, "Hf": 0.64, "Al": 0.0, "Be": 0.0}, "threshold_shift_V": -1.136, "largest_force_left_eV_per_angstrom": 0.066, "dopants": {"Al": {"effective_coordination_number": 3.9, "oxygen_bond_angstrom": 1.783, "share_of_its_oxygens_on_Si": 0.62, "share_of_its_oxygens_on_Hf": 0.5}, "Be": {"effective_coordination_number": 3.17, "oxygen_bond_angstrom": 1.594, "share_of_its_oxygens_on_Si": 0.43, "share_of_its_oxygens_on_Hf": 0.71}}, "Si_O_Si_bridges": 40, "oxygens_on_one_Si": 16, "O_O_bonds": 0}, "structure_from_the_learned_potentials": {"cell_angstrom": [10.5, 10.5, 28.0], "elements": "O O Si O Si Si Si O O O O Si O O O O O O O Si O Si O Si O Si Si O O Si O Si O O O O O Si O O Si O Si Si O O Si O O O O Si Si O O O Si O Si O O O O O O O O Si O Si Si O Hf O O Hf O Hf O O Hf O Hf O O O O O Hf Hf O O Hf O O O O Hf O O Hf O O O O O O O Hf Hf O O O O Hf O Hf O Hf Hf O O Hf Hf Hf O O Hf O O Hf O Hf O O O O Hf O Hf O O O O Al Al O O O Be O Be O", "tags": "011100011011011010010101011011011011110001000101111110110001100010011101221111111222212112211211212112111122122121222221122211212222211122112121111111111", "positions_angstrom": [[1.367, 3.552, 9.212], [0.541, 5.015, 11.462], [6.904, 4.837, 9.718], [4.377, 6.814, 14.73], [2.68, 0.043, 7.417], [1.785, 3.06, 7.716], [7.221, 2.867, 6.101], [4.167, 10.427, 15.191], [8.818, 9.087, 11.118], [1.906, 1.447, 7.649], [6.265, 9.755, 11.534], [3.418, 0.394, 13.828], [5.672, 4.278, 8.804], [2.203, 6.626, 12.967], [6.167, 5.8, 10.787], [3.459, 10.0, 8.763], [10.115, 4.242, 16.855], [0.466, 3.497, 6.79], [2.461, 7.602, 8.742], [4.82, 5.541, 18.103], [6.526, 1.433, 5.699], [3.038, 6.063, 14.285], [8.234, 2.994, 7.453], [7.608, 10.049, 10.69], [9.153, 5.465, 6.723], [6.498, 6.086, 12.349], [8.568, 2.584, 11.298], [6.089, 9.77, 6.933], [8.01, 1.05, 11.132], [3.487, 9.619, 16.375], [8.081, 5.749, 9.041], [10.432, 8.978, 11.0], [2.168, 3.104, 11.735], [5.876, 3.805, 6.314], [6.31, 2.045, 14.101], [0.297, 7.493, 11.433], [7.628, 3.587, 10.464], [0.941, 3.59, 10.786], [10.291, 7.312, 8.036], [7.688, 7.738, 7.511], [4.943, 3.433, 7.624], [0.028, 8.827, 14.378], [8.811, 6.591, 7.844], [9.366, 3.856, 6.57], [3.839, 0.305, 6.269], [3.958, 8.328, 10.869], [5.399, 0.698, 6.666], [3.201, 4.483, 13.95], [10.285, 6.244, 13.832], [5.687, 7.515, 12.693], [6.739, 9.407, 14.453], [5.008, 8.825, 11.995], [0.684, 6.306, 12.428], [5.242, 8.067, 8.723], [8.055, 6.248, 12.629], [1.848, 0.181, 14.141], [3.756, 8.474, 9.295], [8.5, 3.417, 5.181], [6.584, 8.789, 8.101], [3.529, 1.963, 13.554], [1.886, 6.32, 15.458], [1.533, 9.385, 7.12], [3.312, 3.668, 7.414], [7.314, 9.8, 9.15], [8.229, 1.198, 15.79], [0.505, 9.265, 9.513], [5.182, 1.82, 7.856], [0.406, 10.18, 13.627], [8.41, 2.836, 12.892], [2.465, 3.174, 13.346], [1.046, 8.33, 8.299], [0.576, 10.04, 12.019], [8.385, 9.65, 21.285], [4.887, 0.586, 22.812], [4.696, 6.836, 19.133], [9.881, 2.681, 15.088], [1.401, 9.361, 19.153], [1.388, 5.46, 17.399], [8.248, 9.285, 19.179], [4.941, 9.429, 19.192], [10.237, 2.92, 18.65], [10.132, 5.518, 21.003], [1.38, 4.399, 21.289], [3.135, 0.262, 21.0], [3.133, 5.509, 20.994], [9.923, 9.723, 17.383], [10.135, 0.267, 20.992], [7.03, 3.783, 16.924], [8.239, 5.326, 16.867], [6.635, 6.985, 22.385], [1.383, 0.584, 22.813], [5.23, 4.25, 19.0], [7.569, 0.618, 13.998], [1.38, 3.026, 22.763], [10.283, 6.902, 16.773], [8.447, 4.173, 19.105], [4.88, 3.028, 22.767], [6.08, 7.764, 15.403], [3.132, 2.984, 20.807], [6.111, 6.23, 17.27], [6.84, 2.901, 18.656], [8.382, 5.838, 22.819], [0.268, 1.824, 16.662], [1.164, 4.334, 19.036], [1.488, 6.982, 18.655], [1.965, 9.115, 16.451], [10.133, 8.241, 20.806], [6.634, 8.239, 20.802], [6.632, 7.85, 18.746], [10.134, 6.988, 22.391], [4.884, 5.836, 22.808], [4.34, 8.35, 16.875], [10.135, 2.991, 20.805], [8.554, 1.651, 18.607], [3.135, 6.983, 22.382], [3.134, 8.235, 20.798], [10.135, 1.734, 22.387], [6.636, 0.266, 20.995], [6.635, 1.732, 22.39], [1.182, 0.3, 17.627], [8.483, 4.317, 14.838], [8.385, 0.584, 22.813], [1.384, 9.649, 21.284], [3.134, 1.732, 22.391], [10.044, 8.083, 18.585], [6.104, 1.049, 18.03], [8.383, 8.28, 22.758], [3.136, 8.198, 18.735], [4.883, 8.277, 22.756], [8.386, 3.026, 22.76], [4.883, 4.394, 21.288], [6.635, 5.514, 20.997], [8.384, 4.401, 21.29], [3.418, 0.212, 17.639], [9.767, 0.821, 13.892], [8.382, 6.822, 18.476], [1.386, 8.278, 22.757], [4.885, 9.648, 21.284], [6.869, 8.882, 17.036], [7.984, 0.102, 17.484], [1.386, 5.837, 22.814], [1.065, 1.521, 19.088], [6.629, 2.987, 20.809], [7.776, 6.653, 15.294], [7.062, 3.612, 13.859], [0.423, 7.35, 15.172], [3.42, 5.338, 17.362], [6.014, 4.847, 13.268], [4.065, 9.867, 12.788], [8.657, 5.972, 14.002], [10.117, 2.648, 10.862], [4.859, 0.234, 18.343], [1.03, 3.088, 14.129]]}, "structure_after_r2SCAN": {"cell_angstrom": [10.5, 10.5, 28.0], "elements": "O O Si O Si Si Si O O O O Si O O O O O O O Si O Si O Si O Si Si O O Si O Si O O O O O Si O O Si O Si Si O O Si O O O O Si Si O O O Si O Si O O O O O O O O Si O Si Si O Hf O O Hf O Hf O O Hf O Hf O O O O O Hf Hf O O Hf O O O O Hf O O Hf O O O O O O O Hf Hf O O O O Hf O Hf O Hf Hf O O Hf Hf Hf O O Hf O O Hf O Hf O O O O Hf O Hf O O O O Al Al O O O Be O Be O", "tags": "011100011011011010010101011011011011110001000101111110110001100010011101221111111222212112211211212112111122122121222221122211212222211122112121111111111", "positions_angstrom": [[1.367, 3.552, 9.212], [0.48, 4.972, 11.47], [6.905, 4.831, 9.722], [4.31, 6.783, 14.737], [2.68, 0.043, 7.417], [1.785, 3.06, 7.716], [7.221, 2.867, 6.101], [4.114, 10.414, 15.236], [8.813, 9.078, 11.114], [1.906, 1.447, 7.649], [6.259, 9.696, 11.535], [3.383, 0.357, 13.857], [5.672, 4.278, 8.804], [2.142, 6.585, 12.976], [6.16, 5.786, 10.785], [3.459, 10.0, 8.763], [10.05, 4.184, 16.871], [0.466, 3.497, 6.79], [2.461, 7.602, 8.742], [4.741, 5.488, 18.12], [6.526, 1.433, 5.699], [2.972, 6.027, 14.3], [8.234, 2.994, 7.453], [7.593, 10.028, 10.696], [9.153, 5.465, 6.723], [6.448, 6.047, 12.36], [8.548, 2.56, 11.295], [6.089, 9.77, 6.933], [7.972, 1.033, 11.135], [3.432, 9.579, 16.403], [8.081, 5.749, 9.041], [10.425, 8.947, 10.997], [2.121, 3.07, 11.75], [5.876, 3.805, 6.314], [6.302, 1.986, 14.089], [0.259, 7.446, 11.408], [7.624, 3.571, 10.449], [0.91, 3.56, 10.785], [10.291, 7.312, 8.036], [7.688, 7.738, 7.511], [4.943, 3.433, 7.624], [-0.014, 8.772, 14.391], [8.811, 6.591, 7.844], [9.366, 3.856, 6.57], [3.839, 0.305, 6.269], [3.933, 8.341, 10.871], [5.399, 0.698, 6.666], [3.139, 4.445, 13.97], [10.223, 6.199, 13.835], [5.625, 7.466, 12.695], [6.688, 9.361, 14.47], [4.987, 8.796, 12.012], [0.623, 6.27, 12.431], [5.242, 8.067, 8.723], [7.998, 6.224, 12.662], [1.816, 0.119, 14.161], [3.756, 8.474, 9.295], [8.5, 3.417, 5.181], [6.584, 8.789, 8.101], [3.475, 1.925, 13.572], [1.816, 6.27, 15.47], [1.533, 9.385, 7.12], [3.312, 3.668, 7.414], [7.314, 9.8, 9.15], [8.198, 1.138, 15.812], [0.505, 9.265, 9.513], [5.182, 1.82, 7.856], [0.373, 10.126, 13.643], [8.393, 2.821, 12.882], [2.41, 3.134, 13.363], [1.046, 8.33, 8.299], [0.574, 9.983, 12.036], [8.313, 9.604, 21.318], [4.815, 0.539, 22.845], [4.595, 6.788, 19.139], [9.834, 2.649, 15.128], [1.326, 9.316, 19.183], [1.334, 5.406, 17.422], [8.171, 9.243, 19.208], [4.889, 9.383, 19.222], [10.172, 2.875, 18.69], [10.06, 5.472, 21.037], [1.308, 4.353, 21.322], [3.063, 0.216, 21.034], [3.061, 5.463, 21.027], [9.868, 9.687, 17.43], [10.063, 0.221, 21.026], [6.971, 3.732, 16.952], [8.169, 5.281, 16.91], [6.562, 6.939, 22.419], [1.31, 0.538, 22.847], [5.166, 4.213, 19.032], [7.551, 0.557, 14.023], [1.308, 2.98, 22.796], [10.221, 6.855, 16.798], [8.376, 4.129, 19.133], [4.807, 2.981, 22.8], [6.022, 7.733, 15.446], [3.06, 2.937, 20.84], [6.04, 6.181, 17.301], [6.774, 2.858, 18.687], [8.31, 5.792, 22.853], [0.235, 1.778, 16.674], [1.082, 4.301, 19.064], [1.444, 6.939, 18.658], [1.913, 9.069, 16.491], [10.061, 8.194, 20.84], [6.561, 8.193, 20.836], [6.555, 7.805, 18.783], [10.062, 6.942, 22.424], [4.812, 5.79, 22.842], [4.301, 8.317, 16.893], [10.063, 2.945, 20.839], [8.49, 1.612, 18.627], [3.063, 6.936, 22.415], [3.062, 8.189, 20.831], [10.063, 1.688, 22.42], [6.563, 0.22, 21.028], [6.563, 1.686, 22.424], [1.128, 0.265, 17.661], [8.426, 4.279, 14.852], [8.313, 0.538, 22.846], [1.312, 9.603, 21.318], [3.062, 1.686, 22.424], [9.984, 8.038, 18.613], [6.048, 1.001, 18.067], [8.311, 8.233, 22.792], [3.065, 8.175, 18.77], [4.811, 8.231, 22.789], [8.314, 2.98, 22.794], [4.811, 4.348, 21.321], [6.563, 5.468, 21.03], [8.312, 4.355, 21.324], [3.364, 0.154, 17.686], [9.728, 0.76, 13.893], [8.314, 6.784, 18.5], [1.314, 8.232, 22.79], [4.813, 9.602, 21.318], [6.82, 8.834, 17.067], [7.929, 0.056, 17.52], [1.314, 5.791, 22.848], [0.985, 1.471, 19.128], [6.557, 2.941, 20.843], [7.717, 6.617, 15.328], [7.032, 3.564, 13.852], [0.348, 7.289, 15.189], [3.356, 5.24, 17.363], [5.969, 4.784, 13.248], [4.069, 9.843, 12.826], [8.588, 5.924, 14.035], [10.094, 2.604, 10.835], [4.81, 0.179, 18.371], [0.981, 3.032, 14.15]]}, "run_times": ["melt and quench of 2 cells with the learned potential PET-MAD, 64 runs (153 atoms): 2,022 to 5,559 s each on 4 vCPUs (AMD EPYC, Intel Xeon).", "r²SCAN relaxation, 128 runs (153 atoms): 87 to 717 s each on 16 vCPUs (AMD EPYC, Intel Xeon).", "HSE06 single point, 4 runs (153 atoms): 352 to 826 s each on 16 vCPUs (AMD EPYC, Intel Xeon)."]}